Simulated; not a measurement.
{"formula": "Ag2Al2TeSe3", "space_group": "C2", "property": "point defect", "of": {"defect": "Fe on Al's site"}, "method": {"name": "r²SCAN+rVV10 supercell at one k-point, searched from several starting structures in PBEsol, corrected for its size, and set against HSE06's band edges", "program": "VASP 6.6.1, with our DFT code for the band edges and the permittivity, and pydefect 0.10.1 for the correction", "known_error": "Twenty-nine levels of Ti to Cu, nearly all in tetrahedral semiconductors, were 0.2 eV from measured ones on average, but both in gaps of over 3.5 eV were 0.8 too high; formation energies were 0.5 eV off for Schottky and Frenkel pairs, nearly all in halides, and a like calculation of neutral oxygen vacancies was 0.8 eV off."}, "notes": ["Charges from +3 to −3 were calculated, in a supercell of 48 atoms whose images lie 11.1 Å apart. There, at one mean-value k-point, away from Γ, VASP relaxed 34 defect structures with PBEsol, and then, with r²SCAN+rVV10, the best at each charge that the defect held. A relaxation stops, often at its first step in the second functional, once it is predicted to gain under 4 meV more in the first or 8 meV in the second, and that gain is counted. One that runs out of steps may have up to 50 meV left. The size correction (after Kumagai and Oba) uses a static permittivity of 8.4 to 8.9 by axis.", "Where Fe has a partly filled d or f shell, its levels are less sure, since r²SCAN misplaces such a shell.", "The remaining notes are on the crystal's structure and ground state.", "r²SCAN+rVV10 puts Cu's and Ag's filled d levels too high, so such a compound's gap is typically 0.6 to 1.1 eV too narrow, and can close."], "caution": "Some of these results are doubtful; see the notes after them.", "structure": {"cell": {"a": 12.573, "b": 6.013, "c": 6.137, "beta": 117.71}, "sites": [["Ag", "4c", 0.133, 0, 0.873], ["Al", "4c", 0.129, 0.5251, 0.3892], ["Te", "2a", 0, 0.2886, 0], ["Se", "2b", 0, 0.7369, 0.5], ["Se", "4c", 0.2495, 0.2697, 0.7107]], "relaxed_in": "r²SCAN+rVV10", "starting_structure": "a calculated one from the Open Quantum Materials Database"}, "values": {"host_band_gap_eV": 2.19, "stable_charges": [0, -1], "transition_levels": [{"charges": "0/-1", "above_valence_band_eV": 1.31, "below_conduction_band_eV": 0.88}], "formation_energy_with_fermi_level_at_valence_band_top_eV": {"+1": 0.48, "0": 0.32, "-1": 1.64, "-2": 4.5}, "formation_energy_with_fermi_level_in_mid_gap_eV": 0.32, "growth_for_these_energies": {"favours_the_defect": "most", "chemical_potentials_from_elements_at_0_K_eV": {"Fe": -0.3, "Al": -1.78}, "in_equilibrium_with": ["the phases into which the crystal would decompose, in its place", "elemental Te", "solid Ag₂Te from our own calculations", "solid Al₂Se₃ (structure by analogy)", "solid Fe₄Se₅ from our own calculations", "solid AgAlSe₂ from the Materials Project"]}, "unpaired_electrons": {"0": 5, "-1": 4}, "capture_of_a_carrier": {"charge_before": -1, "captures": "hole", "zero_phonon_line_eV": 1.31, "relaxation_energy_eV": 0.12, "mean_phonon_energy_meV": null, "huang_rhys_factor": null, "classical_barrier_to_nonradiative_capture_eV": null, "emission_peak_if_radiative_eV": 1.19, "emission_width_at_300_K_eV": 0.19}}, "ground_state": {"method": "r²SCAN+rVV10", "program": "our DFT code", "energy_above_hull_meV_per_atom": 29, "magnetic_order": "none"}, "notes_on_the_results": {"notes": ["Aligned by the mean electrostatic potential, HSE06's valence-band top lies 0.38 eV below r²SCAN+rVV10's, and its conduction-band bottom 0.15 eV above r²SCAN+rVV10's, whose gap is 1.66 eV with the supercell's settings. These values leave out spin–orbit coupling, which narrows the ground state's gap by 0.06 eV. Unless it is said below, a deep level stays put while those edges move, so its depth changes by that edge's shift.", "No positive state was found to be stable in the gap (though the crossing (+1/0) lies only 0.16 eV inside the valence band).", "At a charge of −1, with four unpaired electrons and 92% of the atoms' spin on one Fe, it has 3 Se at 2.43 Å and 1 Te at 2.62 Å, where Al had 3 Se at 2.40 Å and 1 Te at 2.60 Å. At a charge of 0, with five unpaired electrons and 82% of the atoms' spin on one Fe, it has 3 Se at 2.40 Å and 1 Te at 2.59 Å, where Al had 3 Se at 2.40 Å and 1 Te at 2.60 Å.", "These energies put the crystal 29 meV per atom above its competing phases of other formulas, which is within the functional's error, so it is taken as level with them, which narrows the chemical potentials' range or fixes them.", "At a charge of −1 the defect can capture a hole from the valence-band top, which frees 1.31 eV. The atoms then move, by 2.0 amu^½ Å in mass-weighted distance, and give 0.12 eV to phonons, so the emission peaks at 1.19 eV. Of that relaxation, 0.07 eV is the correction for the cell's size, mostly for the ions' polarisation beyond it. The motion and its forces are only those within the cell. They relax too little within the cell for the phonons' energy to be told from noise, but by a classical estimate the band is 0.19 eV wide at half its height at 300 K. As it came, that energy is 34 meV, for a Huang–Rhys factor of 3.6, which is only for information. The two states' parabolas cross 2.9 eV up, which is the classical barrier to capture without light. Any error in HSE06's gap passes into these energies. This isn't the light of a transition within Fe's own d or f shells, which wasn't calculated. With so little relaxation the barrier can't be told from noise either. In our tests in GaN, this method's emission peaks were 0.15 to 0.9 eV too low.", "These numbers aren't settled, and are only for information. With the Fermi level at the valence-band top, the formation energy came out at 1.72 eV at a charge of +2.", "With the Fermi level at the valence-band top, the formation energy is 1.68 eV at a charge of +3. By these runs that charge is never stable, and in a larger cell the defect may not keep it.", "With the Fermi level less than 0.56 eV below the conduction-band bottom its energy is below zero, so it would form until it had pushed the Fermi level back.", "At a charge of +1, where it isn't stable, the last carriers may be the band's own, which only so small a cell holds near the defect. Only the nearest neighbours are listed, so longer bonds may be left out."]}, "run_times": {"this_property": ["Our DFT code, r²SCAN single point, 2 runs (8 atoms): 8 s (50 k-points) and 30 s (200 k-points) on 4 vCPUs.", "Our DFT code, r²SCAN single point with band energies, 2 runs (8 atoms, 50 k-points): 9 s (bands at 5 k-points) and 18 s (bands at 106 k-points) on 4 vCPUs (AMD EPYC).", "Our DFT code, HSE06 single point with band energies (8 atoms, 50 k-points, bands at 3 k-points): 92 s on 16 vCPUs (AMD EPYC).", "Our DFT code, r²SCAN single point with band energies (8 atoms, 5×5×5 k-mesh, bands at 4 k-points): 18 s on 4 vCPUs (AMD EPYC).", "Our DFT code, r²SCAN DFPT Γ-point phonons, permittivity and Born charges with their ground state (8 atoms, 75 k-points, 7×7×7 k-mesh for the density and further k-points of its own for the field's response): 78 s on 16 vCPUs (AMD EPYC).", "pydefect, finite-size charge corrections, 40 runs: 2 to 4 s each on 4 vCPUs (AMD EPYC), summing to 1.8 min.", "Its runs, timed or not, include those on the perfect crystal, and any on an element, but not those behind its hull of competing phases."]}}